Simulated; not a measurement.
{"formula": "CuInGa3", "space_group": "P2_1/m", "property": "electric field gradients and quadrupole couplings", "method": {"name": "r²SCAN", "program": "dft", "known_error": "In our tests on 74 crystals, 83 quadrupole couplings of various elements lay typically 10% from the measured ones, and within 25% four times in five, though small ones can be far off."}, "notes": ["The gradients are for atoms at rest. Vzz is the tensor's principal value of largest size. A coupling is the size of eQVzz/h, for the isotope's tabulated quadrupole moment Q (Stone, IAEA, INDC(NDS)-0833, 2021). A site's number counts its element's sites in the structure's order.", "Spin–orbit coupling is left out, which can move the gradients at and beside In. In our tests it moved some heavy elements' by next to nothing, and Bi's in Bi₂Se₃ by over half."], "caution": "Some of these results are doubtful; see the notes after them.", "values": {"sites": {"Cu": {"Vzz_1e21_V_per_m2": -1.2, "asymmetry": 0.26, "Vzz_axis": "towards a neighbouring Ga", "isotope": "63Cu", "quadrupole_coupling_size_MHz": 6.4, "highest_NQR_line_MHz": 3.24}, "In": {"Vzz_1e21_V_per_m2": 7.43, "asymmetry": 0.5, "isotope": "115In", "quadrupole_coupling_size_MHz": 139, "highest_NQR_line_MHz": 22.6}, "Ga1": {"Vzz_1e21_V_per_m2": -8.41, "asymmetry": 0.34, "isotope": "69Ga", "quadrupole_coupling_size_MHz": 34.8, "highest_NQR_line_MHz": 17.7}, "Ga2": {"Vzz_1e21_V_per_m2": 4.72, "asymmetry": 0.73, "isotope": "69Ga", "quadrupole_coupling_size_MHz": 19.5, "highest_NQR_line_MHz": 10.6}, "Ga3": {"Vzz_1e21_V_per_m2": 0.95, "asymmetry": 0.36, "isotope": "69Ga", "quadrupole_coupling_size_MHz": 3.91, "highest_NQR_line_MHz": 2.0}}}, "structure": {"cell": {"a": 6.348, "b": 3.924, "c": 7.651, "beta": 111.09}, "sites": [["Cu", "2e", 0.0046, 0.25, 0.2497], ["In", "2e", 0.3381, 0.25, 0.8479], ["Ga", "2e", 0.4206, 0.25, 0.3387], ["Ga", "2e", 0.8327, 0.25, 0.8989], ["Ga", "2e", 0.8562, 0.25, 0.5203]], "relaxed_in": "r²SCAN", "starting_structure": "a calculated one from the Alexandria database"}, "ground_state": {"method": "r²SCAN", "program": "dft", "energy_above_hull_meV_per_atom": 80, "magnetic_order": "none"}, "notes_on_the_results": {"notes": ["By Löwdin's projections, Cu's d orbitals hold 9.68 electrons, and dxy + dx²−y² − (dxz + dyz)/2 − dz² is +0.01, with z along the axis of Vzz. These counts move charge from anions to cations, so they compare only between sites with like neighbours, and to about 0.03 electron. A positive imbalance makes Vzz more positive, but uneven p orbitals, which aren't counted, often outweigh it.", "At In, Ga1, Ga2 and Ga3, a coarser mesh of k-points may change the gradient by up to a quarter, or by 0.04 × 10²¹ V/m² where it is small."]}, "run_times": {"this_property": ["r²SCAN single point with electric field gradients, 2 runs (10 atoms): 21 s (1,008 k-points) and 39 s (2,240 k-points) on 16 vCPUs (AMD EPYC).", "r²SCAN single point (10 atoms, 490 k-points): 20 s on 16 vCPUs (AMD EPYC).", "Together these used 21 vCPU-minutes."]}}